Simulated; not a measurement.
{"formula": "AuAsO3", "space_group": "C2/m", "property": "relaxed structure and formation energy", "method": {"name": "r²SCAN", "program": "dft", "known_error": "On oxides and halides in our tests, it missed measured formation enthalpies by 0.07 eV per atom and volumes by 1% on average. Its competing phases and elements may have used any of our builds. Put on one zero, their energies agreed within 0.13 meV per atom in nine of ten, but about one magnetic run in fifty ended in another state."}, "notes": ["A learned potential took the relaxation's first steps, and DFT finished it. No distortion of lower symmetry was looked for, except any that an order of spins or orbitals brings, so the crystal may be unstable against one.", "The values with spin–orbit coupling rest on a further run, with no atom moved. All the others leave it out.", "The hull is built from a list of measured and predicted phases of these elements, in the same method. Most of those were relaxed by a learned potential and then loosely by DFT, which in a few left the potential's cell as it was.", "In our tests the cohesive energies of 22 transition metals missed by 0.4 eV per atom on average, and a compound carries its elements' errors in proportion.", "A label such as O1 counts that element's sites, in the structure's order.", "The formation energy is relative to fcc Au, black As (not its usual form) and O₂ molecules."], "caution": "Some of these results are doubtful; see the notes after them.", "structure": {"cell": {"a": 4.976, "b": 8.406, "c": 6.325, "beta": 104.47}, "sites": [["Au", "4g", 0, 0.1719, 0], ["As", "4h", 0, 0.3397, 0.5], ["O", "4i", 0.4386, 0, 0.6721], ["O", "8j", 0.1333, 0.1871, 0.3377]], "relaxed_in": "r²SCAN", "before_relaxation": {"source": "a calculated one from the Open Quantum Materials Database", "space_group": "C2/m", "cell": {"a": 5.021, "b": 8.476, "c": 6.363, "beta": 104.74}, "sites": [["Au", "4g", 0, 0.1712, 0], ["As", "4h", 0, 0.3401, 0.5], ["O", "4i", 0.4406, 0, 0.6761], ["O", "8j", 0.1302, 0.185, 0.3373]]}}, "values": {"formation_energy_eV_per_atom": -0.832, "energy_above_hull_meV_per_atom": 57, "cohesive_energy_eV_per_atom": 3.79, "band_gap_eV": 0.0, "states_at_fermi_level_per_eV_per_atom": 0.03, "unenhanced_sommerfeld_coefficient_mJ_per_K2_per_mol_of_atoms": 0.07, "density_g_per_cm3": 8.29, "volume_Å3_per_atom": 12.81, "magnetic_order": "none", "formation_energy_with_spin_orbit_eV_per_atom": -0.824, "band_gap_with_spin_orbit_eV": 0.0, "states_at_fermi_level_with_spin_orbit_per_eV_per_atom": 0.03, "dimensions_of_bonding": 3, "is_polar": false, "nearest_neighbours_Å": {"As–O": 1.81, "Au–O": 2.08}, "neighbours": {"Au": "2 O at 2.08 Å (173° apart) and 3 Au (2 at 2.81 and 1 at 2.89 Å)", "As": "6 O (2 at 1.81 and 4 at 1.87 Å) [AsO₆ octahedron, angles 78 to 98°]", "O1": "2 As at 1.81 Å (97° apart)", "O2": "2 As at 1.87 Å (102° apart) and 1 Au at 2.08 Å"}, "lowest_mixture_of_other_formulas": [{"formula": "As2O5", "space_group": "P2_12_12_1", "share_of_atoms": 0.467, "formation_energy_eV_per_atom": -1.209, "structure_is_from": "the Materials Project"}, {"formula": "AuAsO4", "space_group": "C2/c", "share_of_atoms": 0.4, "formation_energy_eV_per_atom": -0.81, "structure_is_from": "the Materials Project"}, {"formula": "Au", "share_of_atoms": 0.133}], "energy_above_that_mixture_meV_per_atom": 57}, "notes_on_the_results": {"notes": ["The states at the Fermi level are averaged over about 0.1 eV. Its bands overlap so little that this average may be what gives it most of them, so they and the Sommerfeld coefficient are only rough.", "Through its 6 O, As shares edges with 3 As. That count leaves out Au.", "Learned potentials relaxed some other structures of this formula and put them higher, and DFT didn't calculate them. The nearest is in space group C2/c, and is estimated to lie about 80 meV per atom higher.", "The relaxed crystal is itself among the listed phases, one from OQMD.", "No lower state came from starting with parallel or opposed spins.", "It has no gap, as the valence and conduction bands overlap, by at least 0.05 eV.", "With spin–orbit coupling it has no gap, as the valence and conduction bands touch. Without it there is none, as they overlap by at least 0.05 eV.", "Its bands, in r²SCAN, touch or overlap only slightly, and that functional can close a real gap."]}, "run_times": {"relaxation_and_ground_state": ["The learned potential PET-MAD, first guess at the structure, which DFT may not use (10 atoms): 15 s on 4 vCPUs (AMD EPYC).", "r²SCAN single point, 7 runs (10 atoms): from 8 s (144 k-points, light settings) to 17 s (144 k-points, spin-polarised, light settings) on 4 vCPUs (AMD EPYC), summing to 89 s.", "r²SCAN single point, 5 runs: from 6 s (20 atoms, 72 k-points, spin-polarised, light settings) to 16 s (10 atoms, 700 k-points) on 16 vCPUs (AMD EPYC), summing to 53 s.", "r²SCAN relaxation (10 atoms, 180 k-points, 6 steps): 9 s on 16 vCPUs (AMD EPYC).", "r²SCAN single point with band energies, 2 runs (10 atoms, 360 k-points): 17 s (bands at 463 k-points) and 20 s (bands at 1,644 k-points) on 16 vCPUs (AMD EPYC).", "r²SCAN single point with band energies, 2 runs (10 atoms, 360 k-points, bands at 20 k-points): 17 s each on 4 vCPUs (AMD EPYC).", "r²SCAN single point with density of states (10 atoms, 144 k-points, 1,152-point k-mesh for the density of states): 9 s on 16 vCPUs (AMD EPYC).", "r²SCAN+SOC single point with density of states (10 atoms, 144 k-points, 1,152-point k-mesh for the density of states): 72 s on 16 vCPUs (AMD EPYC).", "r²SCAN+SOC single point with band energies (10 atoms, 144 k-points, bands at 13 k-points): 9 s on 16 vCPUs (AMD EPYC).", "Together these used 60 vCPU-minutes."]}}